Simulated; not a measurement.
{"material": "amorphous SiO₂/largely crystalline HfO₂ with an oxide layer of Lu, at 3.6×10¹⁴ cations/cm²", "family": "thinner and thicker dipole layers between amorphous silica and largely crystalline hafnia", "design": {"dopant": "Lu", "codopant": null, "share": 50, "cations": 4}, "added_cations_1e14_per_cm2": {"Lu": 3.63}, "method": "Learned potentials made this structure. NEP89 quenched the two films, and PET-MAD relaxed them, and then, with every mass set to 25 u, melted the middle of the stack at 5000 K, held it at 3200 K for 4.5 ps, cooled it to 1400 K in 9 ps and then to 100 K, and relaxed it. r²SCAN at 500 eV (PAW, Γ point, dipole correction) then relaxed it for up to 12 steps, towards 0.12 eV/Å. Atoms tagged 0 stayed where the potentials put them, and those tagged 2 moved as one body. The undoped stacks' and crystalline oxides' values were calculated beforehand in the DFT code, with the same PAW files. A threshold shift is the vacuum step of a blank, which is the same stack with a layer of HfO₂, less this stack's. The blank's layer has as many cations as this one. What HSE06 adds to the blank is taken from a blank with eight. No cell was tested for whether bonds still join the silica to the hafnia.", "check_against_measurements": "At this dose the method failed its check. With La, Al and Y, mean shifts from the blank were 0.165 V off, where predicting no shift gives 0.166, though the three came out in the measured order. From the stack with no layer, which wasn't the check's zero, they were 0.05 V off. The measured values were interpolated or scaled from other doses, and the other elements and quantities are unchecked at this one. No measured shift was compared for Lu.", "limits": "There is no silicon channel, gate metal or fixed charge, and the layer was put at the interface by hand. The potentials have no explicit long-range electrostatics. PET-MAD's energies favour large dipoles more than r²SCAN's do, so it probably exaggerates differences between layers. The slab's free faces can set its gap. The melt's height is fixed by an assumed volume for each oxide, which the added thickness mostly repeats.", "note": "This is one small glass. Its step scatters from glass to glass by 0.6 to 1.2 V, depending on the layer, so only the mean of many is a prediction. A state's shares are as the DFT code divides it among the atoms, and another division would give other shares.", "zero_of_the_shifts": "The blank only adds HfO₂ to HfO₂, which should shift nothing, yet its vacuum step lies 0.21 ± 0.05 V from that of the stack with no layer, for an unknown cause. So the zero of these shifts is unsure by about that much, and those from the blank were mostly more negative than the measured ones. This layer's mean shift is negative from the blank and positive from the stack with no layer, so the calculation doesn't show which way it moves a threshold.", "threshold_shift_of_all_cells_V": {"mean": -0.047, "standard_error": 0.087, "cells": 128, "mean_from_the_stack_with_no_layer": 0.166}, "r2SCAN": {"vacuum_step_hafnia_less_silica_eV": -2.579, "slab_gap_eV": 3.34, "highest_filled_state_shares": {"O": 0.85, "Si": 0.03, "Hf": 0.0, "Lu": 0.11}, "lowest_empty_state_shares": {"O": 0.4, "Si": 0.0, "Hf": 0.6, "Lu": 0.0}, "threshold_shift_V": 0.908, "largest_force_left_eV_per_angstrom": 0.091, "dopants": {"Lu": {"effective_coordination_number": 4.97, "oxygen_bond_angstrom": 2.187, "share_of_its_oxygens_on_Si": 0.68, "share_of_its_oxygens_on_Hf": 0.47}}, "Si_O_Si_bridges": 39, "oxygens_on_one_Si": 18, "O_O_bonds": 0}, "structure_from_the_learned_potentials": {"cell_angstrom": [10.5, 10.5, 28.0], "elements": "O Si O O O O O O O O O O O Si Si Si O O Si Si O O O O Si Si O Si Si O Si O Si O O O O Si O Si Si O O O Si O O O O O Si O O O O O O O Si O Si O Si O O Si Si Si Si O O O Hf O O Hf Hf O O O O O O O O O O O O Hf O O O Hf O Hf O O O O O O Hf O Hf O O Hf Hf Hf O O Hf O O O Hf Hf O O O O Hf O Hf Hf O Hf O Hf O Hf O O Hf Hf O O O Hf O O O Hf O O Lu O Lu Lu O Lu O O", "tags": "0110011100010000110011011111000110010011100000101001011000011110001100111112112222211121222111121121222111221121222211221121212211222112221112121111111111", "positions_angstrom": [[9.02, 7.674, 6.201], [5.002, 7.791, 14.302], [1.887, 9.444, 9.869], [6.569, 7.898, 8.81], [5.704, 0.952, 7.852], [1.808, 4.067, 17.653], [5.292, 7.36, 12.775], [2.599, 1.475, 10.214], [7.184, 9.766, 6.263], [5.627, 4.313, 5.635], [6.888, 3.154, 7.519], [9.538, 9.904, 14.71], [9.786, 10.264, 6.16], [10.114, 6.482, 6.539], [3.222, 9.884, 6.481], [6.782, 3.162, 5.891], [5.541, 4.733, 14.538], [10.161, 7.081, 15.802], [4.653, 4.762, 6.9], [9.652, 3.538, 6.175], [5.89, 6.077, 10.624], [3.782, 7.61, 10.539], [3.261, 10.345, 8.033], [5.808, 2.809, 9.884], [4.566, 6.576, 11.517], [2.27, 7.822, 9.918], [1.182, 7.216, 10.879], [6.839, 4.03, 13.975], [9.175, 4.836, 8.797], [6.327, 1.685, 5.4], [5.993, 0.391, 6.328], [7.157, 9.845, 10.376], [2.786, 9.763, 13.742], [0.166, 2.249, 6.034], [3.303, 5.57, 6.476], [7.33, 2.862, 14.998], [5.41, 5.811, 7.866], [2.508, 6.942, 6.893], [1.557, 8.665, 13.771], [6.076, 2.46, 11.444], [7.839, 8.655, 9.538], [2.224, 7.022, 8.485], [3.272, 8.268, 6.4], [9.987, 6.098, 8.131], [8.67, 9.215, 6.691], [1.891, 0.118, 5.859], [5.367, 6.209, 17.318], [4.352, 3.371, 7.737], [6.488, 3.749, 12.338], [10.084, 5.055, 5.728], [0.534, 0.724, 6.563], [9.569, 4.546, 10.325], [1.067, 7.062, 6.181], [2.929, 10.387, 12.267], [3.712, 5.38, 12.104], [8.748, 9.251, 8.313], [8.274, 3.358, 5.319], [9.363, 3.619, 7.758], [5.638, 2.512, 8.325], [9.431, 10.243, 11.666], [7.867, 0.011, 11.686], [8.374, 9.015, 16.869], [3.1, 1.428, 11.781], [4.597, 10.316, 5.76], [0.81, 0.624, 8.192], [6.348, 6.304, 9.066], [1.951, 2.052, 14.479], [1.795, 5.198, 18.894], [2.168, 0.381, 9.082], [7.698, 5.417, 9.061], [7.16, 9.953, 13.051], [4.652, 1.845, 11.945], [10.016, 5.521, 14.606], [1.339, 5.061, 14.404], [7.087, 8.837, 19.034], [1.879, 0.766, 22.248], [1.96, 10.144, 18.512], [7.638, 6.259, 18.436], [3.628, 7.165, 22.68], [3.628, 9.972, 22.621], [7.127, 9.974, 22.628], [7.13, 1.915, 22.679], [3.628, 4.723, 22.626], [9.074, 1.393, 17.301], [7.268, 3.67, 18.826], [0.063, 9.522, 18.88], [8.868, 4.769, 20.672], [8.622, 7.665, 10.587], [8.877, 7.49, 20.864], [8.878, 0.768, 22.251], [5.377, 10.017, 20.667], [6.546, 0.546, 16.025], [0.524, 2.432, 15.105], [5.363, 10.178, 18.615], [1.548, 1.397, 17.569], [1.879, 6.017, 22.253], [8.209, 4.888, 13.694], [7.376, 1.553, 11.596], [8.867, 10.018, 20.666], [3.111, 2.865, 15.32], [7.126, 4.725, 22.634], [5.377, 4.769, 20.671], [5.38, 0.768, 22.252], [5.242, 8.828, 17.182], [5.515, 4.682, 18.545], [3.547, 8.904, 19.064], [3.628, 1.913, 22.678], [0.129, 3.354, 21.152], [0.079, 2.724, 17.062], [0.432, 8.794, 15.458], [1.876, 4.765, 20.67], [6.48, 7.971, 15.084], [3.63, 8.603, 21.15], [1.879, 2.238, 20.861], [5.378, 7.49, 20.867], [1.876, 10.014, 20.665], [7.573, 9.781, 14.929], [9.136, 5.007, 18.585], [0.126, 9.972, 22.618], [0.129, 7.165, 22.678], [3.828, 3.574, 19.1], [2.208, 0.438, 14.73], [0.129, 8.602, 21.148], [4.219, 9.246, 14.277], [7.128, 3.358, 21.155], [8.668, 10.21, 18.493], [7.13, 7.166, 22.681], [3.629, 3.354, 21.152], [10.325, 3.336, 19.058], [7.116, 2.223, 16.86], [0.13, 1.914, 22.677], [8.877, 6.019, 22.256], [5.381, 2.24, 20.866], [5.309, 3.191, 17.12], [6.867, 7.637, 17.271], [5.379, 6.018, 22.256], [8.878, 2.242, 20.864], [0.127, 4.723, 22.624], [3.831, 0.861, 18.233], [3.316, 2.616, 17.382], [0.385, 5.989, 18.838], [1.878, 7.488, 20.863], [3.105, 6.08, 18.686], [7.128, 8.607, 21.152], [6.941, 0.909, 18.618], [1.892, 8.95, 16.879], [3.571, 7.485, 17.205], [9.709, 6.712, 12.996], [10.385, 8.38, 11.907], [8.358, 5.685, 11.568], [3.905, 6.868, 15.083], [3.455, 4.912, 14.103], [9.406, 4.369, 16.648], [2.254, 2.333, 12.874]]}, "structure_after_r2SCAN": {"cell_angstrom": [10.5, 10.5, 28.0], "elements": "O Si O O O O O O O O O O O Si Si Si O O Si Si O O O O Si Si O Si Si O Si O Si O O O O Si O Si Si O O O Si O O O O O Si O O O O O O O Si O Si O Si O O Si Si Si Si O O O Hf O O Hf Hf O O O O O O O O O O O O Hf O O O Hf O Hf O O O O O O Hf O Hf O O Hf Hf Hf O O Hf O O O Hf Hf O O O O Hf O Hf Hf O Hf O Hf O Hf O O Hf Hf O O O Hf O O O Hf O O Lu O Lu Lu O Lu O O", "tags": "0110011100010000110011011111000110010011100000101001011000011110001100111112112222211121222111121121222111221121222211221121212211222112221112121111111111", "positions_angstrom": [[9.02, 7.674, 6.201], [4.76, 7.857, 14.193], [1.856, 9.452, 9.876], [6.569, 7.898, 8.81], [5.704, 0.952, 7.852], [1.392, 4.09, 17.53], [5.151, 7.423, 12.702], [2.597, 1.547, 10.134], [7.184, 9.766, 6.263], [5.627, 4.313, 5.635], [6.888, 3.154, 7.519], [9.29, 10.089, 14.806], [9.786, 10.264, 6.16], [10.114, 6.482, 6.539], [3.222, 9.884, 6.481], [6.782, 3.162, 5.891], [5.394, 4.857, 14.441], [9.956, 7.219, 15.727], [4.653, 4.762, 6.9], [9.652, 3.538, 6.175], [5.883, 6.089, 10.621], [3.806, 7.664, 10.45], [3.261, 10.345, 8.033], [5.81, 2.802, 9.881], [4.517, 6.601, 11.437], [2.274, 7.831, 9.893], [1.231, 7.185, 10.878], [6.706, 4.139, 13.924], [9.175, 4.836, 8.797], [6.327, 1.685, 5.4], [5.993, 0.391, 6.328], [7.148, 9.93, 10.306], [2.622, 9.885, 13.617], [0.166, 2.249, 6.034], [3.303, 5.57, 6.476], [7.114, 2.936, 14.938], [5.41, 5.811, 7.866], [2.508, 6.942, 6.893], [1.389, 8.801, 13.568], [6.012, 2.517, 11.452], [7.802, 8.698, 9.509], [2.224, 7.022, 8.485], [3.272, 8.268, 6.4], [9.987, 6.098, 8.131], [8.67, 9.215, 6.691], [1.891, 0.118, 5.859], [4.903, 6.231, 17.169], [4.352, 3.371, 7.737], [6.458, 3.838, 12.283], [10.084, 5.055, 5.728], [0.534, 0.724, 6.563], [9.551, 4.57, 10.34], [1.067, 7.062, 6.181], [2.875, 10.524, 12.177], [3.642, 5.395, 11.971], [8.748, 9.251, 8.313], [8.274, 3.358, 5.319], [9.363, 3.619, 7.758], [5.638, 2.512, 8.325], [9.375, 10.311, 11.698], [7.801, 0.029, 11.673], [7.956, 8.992, 16.772], [3.02, 1.567, 11.712], [4.597, 10.316, 5.76], [0.81, 0.624, 8.192], [6.348, 6.304, 9.066], [1.704, 2.151, 14.332], [1.352, 5.242, 18.742], [2.168, 0.381, 9.082], [7.698, 5.417, 9.061], [7.064, 9.841, 12.959], [4.544, 2.033, 11.972], [9.874, 5.635, 14.571], [1.201, 5.176, 14.386], [6.661, 8.818, 18.893], [1.463, 0.784, 22.082], [1.565, 10.192, 18.351], [7.114, 6.156, 18.292], [3.212, 7.182, 22.514], [3.212, 9.99, 22.454], [6.71, 9.991, 22.462], [6.714, 1.933, 22.513], [3.212, 4.74, 22.46], [8.686, 1.422, 17.18], [6.898, 3.628, 18.683], [-0.327, 9.54, 18.727], [8.452, 4.787, 20.506], [8.574, 7.704, 10.554], [8.461, 7.508, 20.698], [8.461, 0.786, 22.084], [4.961, 10.035, 20.501], [6.185, 0.576, 15.834], [0.261, 2.515, 14.935], [4.944, 10.176, 18.452], [1.16, 1.45, 17.433], [1.462, 6.034, 22.087], [8.076, 4.999, 13.7], [7.254, 1.556, 11.709], [8.451, 10.035, 20.5], [2.841, 2.952, 15.207], [6.71, 4.742, 22.468], [4.961, 4.786, 20.505], [4.963, 0.785, 22.086], [4.839, 8.842, 17.01], [5.187, 4.718, 18.38], [3.143, 8.935, 18.902], [3.212, 1.93, 22.512], [-0.287, 3.371, 20.986], [-0.312, 2.743, 16.869], [0.221, 8.896, 15.223], [1.46, 4.782, 20.504], [6.211, 7.988, 15.008], [3.214, 8.62, 20.983], [1.463, 2.256, 20.695], [4.962, 7.507, 20.701], [1.46, 10.031, 20.499], [7.321, 9.806, 14.862], [8.724, 5.002, 18.424], [-0.29, 9.99, 22.452], [-0.287, 7.182, 22.512], [3.446, 3.639, 18.946], [1.993, 0.544, 14.593], [-0.287, 8.619, 20.982], [4.024, 9.33, 14.187], [6.712, 3.376, 20.989], [8.273, 10.215, 18.33], [6.714, 7.184, 22.515], [3.213, 3.371, 20.986], [9.899, 3.35, 18.891], [6.716, 2.222, 16.738], [-0.286, 1.931, 22.511], [8.461, 6.037, 22.09], [4.964, 2.258, 20.7], [4.939, 3.235, 16.979], [6.439, 7.632, 17.138], [4.963, 6.036, 22.09], [8.462, 2.259, 20.698], [-0.289, 4.741, 22.457], [3.44, 0.9, 18.088], [2.937, 2.668, 17.261], [-0.07, 6.016, 18.738], [1.462, 7.505, 20.697], [2.616, 6.168, 18.529], [6.712, 8.625, 20.986], [6.531, 0.885, 18.452], [1.577, 9.066, 16.694], [3.152, 7.508, 17.024], [9.631, 6.823, 12.95], [10.341, 8.403, 11.727], [8.285, 5.713, 11.534], [3.619, 6.941, 14.904], [3.293, 4.95, 13.966], [9.136, 4.471, 16.496], [2.074, 2.446, 12.748]]}, "run_times": ["melt and quench of 2 cells with the learned potential PET-MAD, 64 runs (154 atoms): 1,735 to 4,875 s each on 4 vCPUs (AMD EPYC, Intel Xeon).", "r²SCAN relaxation, 128 runs (154 atoms): 93 to 988 s each on 16 vCPUs (AMD EPYC, Intel Xeon).", "HSE06 single point, 4 runs (154 atoms): 385 to 633 s each on 16 vCPUs (AMD EPYC, Intel Xeon)."]}